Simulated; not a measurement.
{"formula": "Ca3Ga2Ge2", "space_group": "Immm", "property": "orbital make-up of the electronic states", "method": {"name": "r²SCAN, with Löwdin's projections of the states", "program": "our DFT code", "known_error": "In our tests on 61 crystals, our DFT code and VASP agreed within 0.05 eV on a centre and 1 point on a share nine times in ten, but another choice of orbitals often changes a share by 10 to 60% of itself, and typically moves a centre by 0.1 eV, or by 0.3 for an early metal's d and 0.7 for a metal's p."}, "notes": ["Our DFT code projects the states on free atoms' orbitals, made orthogonal by Löwdin's method, and our own script averages over energy, so counts and shares are approximate.", "A shell's centre is the mean energy of the middle 80% of its filled states, over all its element's atoms, and its marks are the means around their 10% and 90% points. Its count includes its share of the bonds, so a formally empty shell has one too.", "Energies are from the Fermi level, and states are counted down to −17 eV. A shell may have gaps between its marks, so its centre is a mean and needn't be a level. Weight in a distant band can pull a mark far out, and the centre too.", "Densities of states are of both spins, and are converged to about 5%, except beside narrow peaks and in dips. Those at the Fermi level are averaged over about 0.1 eV, so beside a steep edge they take in its tail.", "The rest of the states lies in shells that aren't named, such as most elements' outer s, or in no orbital, as between the atoms. Most metals' empty p shells aren't projected on, so their neighbours' counts and shares take in part of that weight.", "The empty d shell of Ca is projected on for the shares, and not for the counts.", "The d shell of Ca is wide enough to take in part of the neighbours' states, so its weight at the Fermi level can be too high."], "values": {"filled_shells": {"Ga 4s": {"electrons_per_atom": 1.1, "centre_eV": -7.13, "lower_mark_eV": -10.1, "upper_mark_eV": -3.5}, "Ga 4p": {"electrons_per_atom": 2.6, "centre_eV": -3.07, "lower_mark_eV": -8.4, "upper_mark_eV": -0.7}, "Ge 4s": {"electrons_per_atom": 1.5, "centre_eV": -8.52, "lower_mark_eV": -10.1, "upper_mark_eV": -4.4}, "Ge 4p": {"electrons_per_atom": 3.7, "centre_eV": -2.31, "lower_mark_eV": -5.1, "upper_mark_eV": -1.0}}, "states_at_the_fermi_level_per_eV_per_atom": 0.24, "mean_states_per_eV_per_atom_in_ranges_from_the_fermi_level": {"−1.5 to 0 eV": 0.39, "−0.3 to 0 eV": 0.25, "0 to 0.3 eV": 0.22, "0 to 1.5 eV": 0.43}, "shares_at_the_fermi_level_percent": {"Ca 3d": 48, "Ga 4p": 24, "Ge 4p": 18, "Ga 4s": 5, "the rest": 5}, "states_at_the_fermi_level_per_eV_per_atom_of_its_element": {"Ca 3d": 0.27, "Ga 4s": 0.041, "Ga 4p": 0.2, "Ge 4s": 0.002, "Ge 4p": 0.15}}, "structure": {"cell": {"a": 4.078, "b": 4.516, "c": 18.233}, "sites": [["Ca", "2a", 0, 0, 0], ["Ca", "4j", 0.5, 0, 0.1837], ["Ga", "4i", 0, 0, 0.434], ["Ge", "4j", 0.5, 0, 0.3554]], "relaxed_in": "r²SCAN", "starting_structure": "a calculated one from the Alexandria database"}, "ground_state": {"method": "r²SCAN", "program": "our DFT code", "energy_above_hull_meV_per_atom": 0, "magnetic_order": "none"}, "notes_on_the_results": {"notes": ["Within 1.5 eV of the Fermi level the density of states, per eV and atom and averaged over about 0.1 eV, is highest (0.69) at −1.35 eV. Within 1.5 eV of the Fermi level it is lowest (0.19) at −0.35 eV."]}, "run_times": {"this_property": ["Our DFT code, r²SCAN single point with density of states, 2 runs (7 atoms, 9×9×9 k-mesh, 17×17×17 k-mesh for the density of states): 33 to 37 s each on 16 vCPUs (AMD EPYC).", "Of these, the runs added for the analysis of the shells (methods run: r²SCAN) used 9.9 vCPU-minutes.", "Of these, the runs added for the analysis of the Fermi level (methods run: r²SCAN) used 8.8 vCPU-minutes.", "A calculation may also rest on runs that weren't added for it."]}}